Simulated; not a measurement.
{"formula": "C2H4CdIN5", "space_group": "P2_1/c", "property": "refractive index and optical absorption", "method": {"name": "r²SCAN+rVV10 by independent particles, moved to HSE06's gap, without excitons, local fields, phonons or spin–orbit coupling", "program": "dft", "known_error": "In our tests on 54 crystals with direct gaps over 1.2 eV, it missed the refractive index measured below the gap by 3% on average, while Abbe numbers were about a quarter too high, and absorption near the edge was often only half the measured."}, "notes": ["Local fields would lower the index and the absorption most for light polarised perpendicular to its layers. In our tests on four layered semiconductors, that index less the one within the layers was 0.2 to 0.6 too high, so a large birefringence may be half the real one, and a small one many times too small or of the wrong sign. If p, d or f levels of I form a band edge, spin–orbit coupling mixes them, which can brighten a weak or forbidden transition, though not one that parity forbids, and can shrink the spread between polarisations.", "The onsets rest on HSE06's gap, which is too narrow in such halides, and leave out excitons, which lower a real edge and so take back part of that error. In our tests on five, that gap lay from 1.5 eV under the measured edge of absorption to 0.3 above it.", "The remaining notes are on the crystal's structure and ground state.", "The gap in r²SCAN+rVV10 is typically 20 to 30% too narrow, by our tests."], "values": {"refractive_index_at_long_wavelengths": 1.79, "electronic_permittivity": 3.22, "refractive_index_at_589_nm": 1.83, "refractive_index_at_589_nm_by_polarisation": {"along b": 1.77, "at 30° from a": 1.81, "at 49° from c": 1.89}, "birefringence_at_long_wavelengths": 0.112, "birefringence_at_589_nm": 0.12, "abbe_number": 32, "onset_of_direct_absorption_at_1_per_μm_eV": 5.01, "onset_above_band_gap_eV": 0.48, "onset_of_direct_absorption_at_10_per_μm_eV": 5.62, "direct_absorption_at_589_nm_per_μm": 0, "efficiency_of_an_ideal_solar_cell_0.5_μm_thick_by_direct_absorption_percent": 0.0}, "structure": {"cell": {"a": 7.044, "b": 9.802, "c": 10.692, "beta": 108.94}, "sites": [["Cd", "4e", 0.2129, 0.0744, 0.1421], ["C", "4e", 0.0243, 0.6649, 0.7732], ["C", "4e", 0.1901, 0.2411, 0.3924], ["N", "4e", 0.0432, 0.6047, 0.6665], ["N", "4e", 0.098, 0.1663, 0.9423], ["N", "4e", 0.1173, 0.2357, 0.2594], ["N", "4e", 0.1358, 0.6359, 0.8992], ["N", "4e", 0.3361, 0.1529, 0.4648], ["H", "4e", 0.091, 0.6788, 0.9708], ["H", "4e", 0.1987, 0.5418, 0.9207], ["H", "4e", 0.3898, 0.1743, 0.563], ["H", "4e", 0.4514, 0.1427, 0.4275], ["I", "4e", 0.3791, 0.5678, 0.2678]], "relaxed_in": "r²SCAN+rVV10", "starting_structure": "a measured one from the Crystallography Open Database"}, "ground_state": {"method": "r²SCAN+rVV10", "program": "dft", "energy_above_hull_meV_per_atom": 71, "magnetic_order": "none"}, "notes_on_the_results": {"notes": ["Every transition is moved up by 0.96 eV, which makes the least direct gap 4.64 eV, as in HSE06. The band gap in HSE06 is 4.54 eV, and without phonons nothing is absorbed between the two.", "The transition across r²SCAN+rVV10's least direct gap, at Γ, is weak: its Kane energy 2|p|²/m is 0.07 eV, as a mean over polarisations. That is summed over the 2 transitions within about 0.03 eV of the lowest. The first transition at that point whose mean Kane energy is 1 eV or more lies 1.29 eV higher.", "Direct absorption that is under 1 per μm, but can still matter in a thick piece, begins at the least direct gap of 4.64 eV.", "Some polarisation reaches 1 per μm at 4.95 eV, and at 5.15 eV all of them do, a spread of 0.19 eV. The first polarisation lies nearly perpendicular to the ab plane and the last at 9° from a, 90° apart.", "Up to 12 eV, the mean ε₂, smoothed by 0.1 eV, has a peak of 5.2 at 7.8 eV."]}, "run_times": {"this_property": ["HSE06 single point with band energies (52 atoms, 12 k-points, bands at 8 k-points): 35 s on 32 vCPUs (AMD EPYC).", "r²SCAN+rVV10 single point with independent-particle optics (52 atoms, 24 k-points, 12-point k-mesh for the optics, 299 bands, k·p interpolation between the k-points): 57 s on 16 vCPUs (AMD EPYC).", "r²SCAN+rVV10 single point with independent-particle optics (52 atoms, 24 k-points, 1 k-point for the optics, 88 empty bands): 38 s on 16 vCPUs (AMD EPYC).", "Together these used 44 vCPU-minutes."]}}